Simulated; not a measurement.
{"formula": "C4H16Ga2MnN4S4", "space_group": "C2/c", "property": "orbital make-up of the electronic states", "method": {"name": "r²SCAN+rVV10, with Löwdin's projections of the states", "program": "our DFT code", "known_error": "In our tests on 61 crystals, our DFT code and VASP agreed within 0.05 eV on a centre and 1 point on a share nine times in ten, but another choice of orbitals often changes a share by 10 to 60% of itself, and typically moves a centre by 0.1 eV, or by 0.3 for an early metal's d and 0.7 for a metal's p."}, "notes": ["Our DFT code projects the states on free atoms' orbitals, made orthogonal by Löwdin's method, and our own script averages over energy, so counts and shares are approximate.", "A shell's centre is the mean energy of the middle 80% of its filled states, over all its element's atoms, and its marks are the means around their 10% and 90% points. Its count includes its share of the bonds, so a formally empty shell has one too.", "Energies are from the valence-band top, and states are counted down to −12 eV, or −17 for Ga 4s. A shell may have gaps between its marks, so its centre is a mean and needn't be a level. Weight in a distant band can pull a mark far out, and the centre too.", "The shares of the highest filled and the lowest empty state are means over any states that are degenerate with them. Those within 0.3 eV can differ, since a flatter band nearby can outweigh that state.", "The rest of the states lies in shells that aren't named, such as most elements' outer s, or in no orbital, as between the atoms. Most metals' empty p shells aren't projected on, so their neighbours' counts and shares take in part of that weight.", "The remaining notes are on the crystal's structure and ground state.", "Without a U, the gap in r²SCAN+rVV10 of a compound with moments on an open d shell can be several times too narrow.", "r²SCAN+rVV10 can choose the wrong magnetic order, or give one to a crystal that really has none."], "caution": "Some of these results are doubtful; see the notes after them.", "structure": {"cell": {"a": 14.057, "b": 7.795, "c": 12.067, "beta": 100.11}, "sites": [["N", "8f", 0.1406, 0.0401, 0.9545], ["N", "8f", 0.2408, 0.1438, 0.1708], ["H", "8f", 0.0595, 0.0741, 0.0823], ["H", "8f", 0.0755, 0.145, 0.5491], ["H", "8f", 0.0825, 0.079, 0.8972], ["H", "8f", 0.1702, 0.06, 0.4184], ["H", "8f", 0.1728, 0.0762, 0.7292], ["H", "8f", 0.1937, 0.3607, 0.7772], ["H", "8f", 0.1965, 0.2194, 0.2084], ["H", "8f", 0.2512, 0.1159, 0.6313], ["Mn", "4c", 0.25, 0.25, 0], ["Ga", "8f", 0.0007, 0.4873, 0.3738], ["C", "8f", 0.1105, 0.0193, 0.5592], ["C", "8f", 0.1969, 0.0279, 0.6537], ["S", "4e", 0, 0.266, 0.25], ["S", "4e", 0, 0.7083, 0.25], ["S", "8f", 0.1241, 0.4972, 0.0259]], "relaxed_in": "r²SCAN+rVV10", "starting_structure": "a measured one from the Crystallography Open Database"}, "values": {"filled_shells": {"N 2p": {"electrons_per_atom": 4.1, "centre_eV": -6.58, "lower_mark_eV": -9.6, "upper_mark_eV": -3.1}, "H 1s": {"electrons_per_atom": 0.6, "centre_eV": -7.22, "lower_mark_eV": -10.8, "upper_mark_eV": -4.0}, "Mn 3d": {"electrons_per_atom": 5.2, "centre_eV": -2.39, "lower_mark_eV": -4.3, "upper_mark_eV": -0.2}, "Ga 4s": {"electrons_per_atom": 0.9, "centre_eV": -8.04, "lower_mark_eV": -14.0, "upper_mark_eV": -5.1}, "Ga 4p": {"electrons_per_atom": 1.1, "centre_eV": -3.56, "lower_mark_eV": -4.8, "upper_mark_eV": -2.2}, "C 2p": {"electrons_per_atom": 2.9, "centre_eV": -6.78, "lower_mark_eV": -9.7, "upper_mark_eV": -4.2}, "S 3p": {"electrons_per_atom": 4.7, "centre_eV": -2.71, "lower_mark_eV": -5.5, "upper_mark_eV": -1.5}}, "shares_within_0.3_eV_of_the_valence_band_top_percent": {"Mn 3d": 54, "N 2p": 34, "H 1s": 2, "C 2p": 1, "S 3p": 1, "the rest": 7}, "shares_within_0.3_eV_of_the_conduction_band_bottom_percent": {"Mn 3d": 35, "Ga 4s": 25, "S 3p": 19, "H 1s": 5, "Ga 4p": 3, "C 2p": 1, "N 2p": 1, "the rest": 11}, "shares_of_the_highest_filled_state_percent": {"Mn 3d": 54, "N 2p": 35, "H 1s": 2, "C 2p": 1, "S 3p": 1, "the rest": 7}, "shares_of_the_lowest_empty_state_percent": {"Mn 3d": 33, "Ga 4s": 26, "S 3p": 19, "H 1s": 5, "Ga 4p": 3, "C 2p": 1, "N 2p": 1, "the rest": 11}}, "ground_state": {"method": "r²SCAN+rVV10", "program": "our DFT code", "energy_above_hull_meV_per_atom": 69, "magnetic_order": "antiferromagnetic"}, "notes_on_the_results": {"notes": ["What a shell has below the lowest energy that is counted, as in the 2s bands of N, O and F, is left out, so its count can be short. That limit may run through a band here, so the marks and centres of H 1s may depend on it.", "The remaining notes are on the crystal's structure and ground state.", "The spins lie 7.2 Å or more apart and hardly couple, so they would be paramagnetic at all but the lowest temperatures."]}, "run_times": {"this_property": ["Our DFT code, r²SCAN+rVV10 single point with density of states (124 atoms, 36 k-points, 140-point k-mesh for the density of states, spin-polarised): 13 min on 16 vCPUs (AMD EPYC)."]}}